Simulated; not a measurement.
{"formula": "Cs2PbCdBr6", "space_group": "Fm-3m", "property": "orbital make-up of the electronic states", "method": {"name": "r²SCAN+rVV10, with Löwdin's projections of the states", "program": "our DFT code", "known_error": "In our tests on 61 crystals, our DFT code and VASP agreed within 0.05 eV on a centre and 1 point on a share nine times in ten, but another choice of orbitals often changes a share by 10 to 60% of itself, and typically moves a centre by 0.1 eV, or by 0.3 for an early metal's d and 0.7 for a metal's p."}, "notes": ["Our DFT code projects the states on free atoms' orbitals, made orthogonal by Löwdin's method, and our own script averages over energy, so counts and shares are approximate.", "A shell's centre is the mean energy of the middle 80% of its filled states, over all its element's atoms, and its marks are the means around their 10% and 90% points. Its count includes its share of the bonds, so a formally empty shell has one too.", "In our tests against measurement (in arXiv:1505.05245 and arXiv:2007.11150), r²SCAN put the d states of Zn and Cd 1.6 to 3.2 eV too high.", "Energies are from the valence-band top, and states are counted down to −17 eV. A shell may have gaps between its marks, so its centre is a mean and needn't be a level. Weight in a distant band can pull a mark far out, and the centre too.", "The shares of the highest filled and the lowest empty state are means over any states that are degenerate with them. Those within 0.3 eV can differ, since a flatter band nearby can outweigh that state.", "The empty d shell of Cs isn't projected on, so the other atoms' shares take in part of that weight.", "These states are calculated without spin–orbit coupling, which would split Br 4p, Cs 5p and Pb 6p.", "The remaining notes are on the crystal's structure and ground state.", "Without spin–orbit coupling, the gap in r²SCAN+rVV10 of a halide of Tl or Pb is typically about 10% too narrow.", "With spin–orbit coupling a gap in r²SCAN+rVV10 is usually too narrow, so it needn't be nearer the real one than the gap without."], "caution": "Some of these results are doubtful; see the notes after them.", "structure": {"cell": {"a": 11.364}, "sites": [["Cs", "8c", 0.25, 0.25, 0.25], ["Pb", "4a", 0, 0, 0], ["Cd", "4b", 0.5, 0.5, 0.5], ["Br", "24e", 0.2589, 0, 0]], "relaxed_in": "r²SCAN+rVV10", "starting_structure": "a calculated one from the Alexandria database"}, "values": {"filled_shells": {"Cs 5p": {"electrons_per_atom": 6.0, "centre_eV": -7.41, "lower_mark_eV": -7.5, "upper_mark_eV": -7.4}, "Pb 6s": {"electrons_per_atom": 2.0, "centre_eV": -6.58, "lower_mark_eV": -9.0, "upper_mark_eV": -0.7}, "Pb 6p": {"electrons_per_atom": 1.4, "centre_eV": null, "lower_mark_eV": null, "upper_mark_eV": -1.8}, "Cd 4d": {"electrons_per_atom": 10.0, "centre_eV": -7.79, "lower_mark_eV": -8.0, "upper_mark_eV": -7.5}, "Br 4p": {"electrons_per_atom": 5.6, "centre_eV": -1.81, "lower_mark_eV": -3.6, "upper_mark_eV": -1.0}}, "shares_within_0.3_eV_of_the_valence_band_top_percent": {"Br 4p": 77, "Pb 6s": 18, "Cd 4d": 3, "Pb 6p": 1, "the rest": 2}, "shares_within_0.3_eV_of_the_conduction_band_bottom_percent": {"Pb 6p": 44, "Br 4p": 8, "the rest": 47}, "shares_of_the_highest_filled_state_percent": {"Br 4p": 77, "Pb 6s": 18, "Cd 4d": 3, "the rest": 2}, "shares_of_the_lowest_empty_state_percent": {"Pb 6p": 46, "Br 4p": 5, "the rest": 49}}, "ground_state": {"method": "r²SCAN+rVV10", "program": "our DFT code", "energy_above_hull_meV_per_atom": 22, "magnetic_order": "none"}, "notes_on_the_results": {"notes": ["Part of Pb 6p lies far down, among the s bands, which pull its lower mark down to −14.2 eV, and can pull its centre too, which comes out at −4.75 eV, so neither is given as a value.", "The highest energy at which Cs 5p holds most of the states is −7.36 eV, with no empty range between that and the next filled states.", "The rest of the states lies in shells that aren't named, such as most elements' outer s, or in no orbital, as between the atoms. At the conduction-band bottom it is so large that the named shells are a poor description. Most metals' empty p shells aren't projected on, so their neighbours' counts and shares take in part of that weight."]}, "run_times": {"this_property": ["Our DFT code, r²SCAN+rVV10 single point with density of states (10 atoms, 4×4×4 k-mesh, 9×9×9 k-mesh for the density of states): 16 s on 16 vCPUs (Intel Xeon)."]}}